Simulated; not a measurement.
{"formula": "FrIrCl6", "space_group": "R-3m", "property": "band gap", "method": {"name": "HSE06, without phonons or spin–orbit coupling", "program": "dft", "known_error": "In our one test on a magnet of a 4d or 5d metal HSE06's gap was about 2 eV wider than the measured one, and in 44 magnetic insulators of 3d metals it missed by 0.7 eV on average."}, "notes": ["The least direct gap is taken within one spin.", "HSE06's band edges were sought on its k-mesh, at points where the ground state's bands lie at or near their edges, and where its own levels pointed to a narrower gap. So a place that symmetry doesn't fix is usually taken from those bands, and is only rough.", "HSE06 with spin–orbit coupling isn't set up here for magnets.", "Spin–orbit coupling, which is left out, may change this gap.", "Coordinates of k are in the reciprocal axes of the conventional cell.", "The remaining notes are on the crystal's structure and ground state.", "Nearly all the compounds of Fr from which the hull is built are copies of like elements' compounds, so a missing competing phase is likelier than usual.", "Without a U, r²SCAN+rVV10 can turn an insulating oxide or halide with moments into a metal.", "The magnetic orders were compared without spin–orbit coupling, which is strong on Ir, and can change which is lowest.", "r²SCAN+rVV10 can give a metal moments that are too large, or that the real one lacks, and can choose the wrong order."], "caution": "Some of these results are doubtful; see the notes after them.", "values": {"band_gap_eV": 0.51, "gap_type": "indirect", "valence_top_at": "near k = (0.25, 0.42, 0.58)", "conduction_bottom_at": "Γ", "least_direct_gap_eV": 0.94, "least_direct_gap_at": "near k = (0.25, 0.25, 1.5)", "band_gap_with_spin_orbit_eV": null}, "structure": {"cell": {"a": 6.703, "c": 18.034}, "sites": [["Fr", "3a", 0, 0, 0], ["Ir", "3b", 0, 0, 0.5], ["Cl", "18h", 0.1625, 0.8375, 0.427]], "relaxed_in": "r²SCAN+rVV10", "starting_structure": "a guess, made by putting other elements into another crystal's structure, with its cell estimated from like compounds, by learned potentials and a fit to DFT's volumes"}, "ground_state": {"method": "r²SCAN+rVV10", "program": "dft", "energy_above_hull_meV_per_atom": 33, "band_gap_eV": 0.0, "band_gap_with_spin_orbit_eV": 0.0, "magnetic_order": "ferromagnetic"}, "notes_on_the_results": {"notes": ["Both edges belong to the minority spin.", "HSE06's state is the lower of two that were found with the d or f orbitals filled differently, by 22 meV per atom.", "The structure was relaxed as a metal's, since r²SCAN+rVV10 leaves it no gap.", "The remaining notes are on the crystal's structure and ground state.", "The Ir ions lie on a symmetry axis and, by a rough count from the net moment, may have their d level partly filled. Uniform strains that split it led to no clearly lower state, but no run started from a Jahn–Teller distortion that alternates from ion to ion. So r²SCAN+rVV10 could have missed a gap that needs such a distortion, or an order of the orbitals or charges.", "Spin–orbit coupling takes the ground state's density of states at the Fermi level from 0.53 to 0.39 per eV per atom.", "By the formula's charges, its Ir has four 5d electrons, and in an octahedron spin–orbit coupling usually leaves such an ion with no moment (J = 0). So the real crystal may well have no moments on Ir, and no order of them. In our tests K₂OsBr₆ and Ba₂YIrO₆ kept their moments even with the coupling, though both are really non-magnetic (Warzanowski et al., doi:10.1103/PhysRevB.108.125120, 2023; and Hammerath et al., arXiv:1707.06027, 2017)."]}, "run_times": {"this_property": ["HSE06 single point with band energies (8 atoms, 4×4×4 k-mesh, bands at 4 k-points, spin-polarised): 6.7 min on 16 vCPUs (Intel Xeon).", "PBEsol+U single point, 7 runs (8 atoms, 16 k-points, spin-polarised): 9 to 53 s each on 4 vCPUs (Intel Xeon), summing to 2.8 min.", "PBEsol+U search for the lowest filling of the orbitals (8 atoms, 16 k-points, spin-polarised, light settings): 90 s on 4 vCPUs (Intel Xeon).", "HSE06 single point with band energies, 2 runs (8 atoms, 4×4×4 k-mesh, spin-polarised): 72 s (bands at 4 k-points) and 85 s (bands at 14 k-points) on 16 vCPUs (Intel Xeon).", "Together these used 2.8 vCPU-hours."]}}